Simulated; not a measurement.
{"formula": "Ba3SrTa2O9", "space_group": "P-3m1", "property": "infrared spectrum", "method": {"name": "r²SCAN, from the harmonic vibrations at Γ and the Born charges", "program": "dft", "known_error": "In our tests of r²SCAN on 200 measured infrared and Raman lines of 41 crystals, half of the frequencies were within 1.6% and nine in ten within 7%, soft ones worst, but no intensity was compared with a measurement."}, "notes": ["By symmetry, the optical modes are 4A1g + 5Eg, seen in Raman spectra alone; 7A2u + 9Eu, seen in infrared spectra alone; and 2A1u + A2g, seen in neither.", "The lines are at their harmonic, transverse frequencies, and a negative one is imaginary. Stability away from Γ wasn't calculated. Intensities are areas, averaged over directions and for a mole of the formula as it's written. A relative one has the largest as 100, and is null where symmetry forbids the line. Brackets give the direction of the field that is absorbed. Only the main shares of the kinetic energy are given. A line with no motion named may still stretch bonds.", "The values leave out spin–orbit coupling.", "The remaining notes are on the crystal's structure and ground state.", "In a wide-gap oxide of Ti, V, Nb, Ta, Mo or W, the gap in r²SCAN is typically 0 to 15% below the measured edge of absorption, by our tests.", "With spin–orbit coupling a gap in r²SCAN is usually too narrow, so it needn't be nearer the real one than the gap without."], "caution": "Some of these results are doubtful; see the notes after them.", "structure": {"cell": {"a": 5.962, "c": 7.571}, "sites": [["Ba", "1a", 0, 0, 0], ["Ba", "2d", "1/3", "2/3", 0.3108], ["Sr", "1b", 0, 0, 0.5], ["Ta", "2d", "1/3", "2/3", 0.8354], ["O", "3e", 0.5, 0, 0], ["O", "6i", 0.1781, 0.8219, 0.7001]], "relaxed_in": "r²SCAN", "starting_structure": "a calculated one from the Materials Project"}, "values": {"infrared_active_lines": 16, "strongest_line_cm-1": null, "as_calculated_for_the_unstable_structure": {"strongest_line_cm-1": 645, "its_intensity_km_per_mol": 2972, "total_intensity_km_per_mol": 15878, "highest_polar_longitudinal_frequency_cm-1": 843, "lines": [{"frequency_cm-1": -89, "symmetry": "A1u", "relative_intensity": null, "raman_active": false, "kinetic_energy": "O 100%"}, {"frequency_cm-1": -55, "symmetry": "Eu (⊥ c)", "relative_intensity": 58, "raman_active": false, "kinetic_energy": "O 86%"}, {"frequency_cm-1": 39, "symmetry": "A2g", "relative_intensity": null, "raman_active": false, "kinetic_energy": "O 100%"}, {"frequency_cm-1": 70, "symmetry": "Eg", "relative_intensity": null, "raman_active": true, "kinetic_energy": "Ba 78%"}, {"frequency_cm-1": 71, "symmetry": "A1g", "relative_intensity": null, "raman_active": true, "kinetic_energy": "Ba 94%"}, {"frequency_cm-1": 78, "symmetry": "A2u (∥ c)", "relative_intensity": 11, "raman_active": false, "kinetic_energy": "Ba 81%"}, {"frequency_cm-1": 88, "symmetry": "Eg", "relative_intensity": null, "raman_active": true, "kinetic_energy": "O 61%, Ba 20%, Ta 19%"}, {"frequency_cm-1": 93, "symmetry": "Eu (⊥ c)", "relative_intensity": 4, "raman_active": false, "kinetic_energy": "Ba 70%, O 22%"}, {"frequency_cm-1": 98, "symmetry": "A2u (∥ c)", "relative_intensity": 3, "raman_active": false, "kinetic_energy": "Ba 72%, Ta 23%"}, {"frequency_cm-1": 98, "symmetry": "Eu (⊥ c)", "relative_intensity": 39, "raman_active": false, "kinetic_energy": "Ba 65%, O 25%"}, {"frequency_cm-1": 146, "symmetry": "Eu (⊥ c)", "relative_intensity": 87, "raman_active": false, "kinetic_energy": "O 64%, Sr 17%"}, {"frequency_cm-1": 187, "symmetry": "A1g", "relative_intensity": null, "raman_active": true, "kinetic_energy": "Ta 86%"}, {"frequency_cm-1": 197, "symmetry": "Eu (⊥ c)", "relative_intensity": 3, "raman_active": false, "kinetic_energy": "Sr 54%, O 40%"}, {"frequency_cm-1": 209, "symmetry": "A2u (∥ c)", "relative_intensity": 25, "raman_active": false, "kinetic_energy": "Sr 79%, O 18%"}, {"frequency_cm-1": 210, "symmetry": "Eu (⊥ c)", "relative_intensity": 51, "raman_active": false, "kinetic_energy": "O 53%, Ta 29%, Sr 16%"}, {"frequency_cm-1": 226, "symmetry": "Eg", "relative_intensity": null, "raman_active": true, "kinetic_energy": "Ta 58%, O 41%"}, {"frequency_cm-1": 232, "symmetry": "A1u", "relative_intensity": null, "raman_active": false, "kinetic_energy": "O 100%"}, {"frequency_cm-1": 268, "symmetry": "A2u (∥ c)", "relative_intensity": 46, "raman_active": false, "kinetic_energy": "O 57%, Ta 32%"}, {"frequency_cm-1": 322, "symmetry": "Eg", "relative_intensity": null, "raman_active": true, "kinetic_energy": "O 91%"}, {"frequency_cm-1": 382, "symmetry": "A1g", "relative_intensity": null, "raman_active": true, "kinetic_energy": "O 91%"}, {"frequency_cm-1": 386, "symmetry": "Eu (⊥ c)", "relative_intensity": 0, "raman_active": false, "kinetic_energy": "O 99%"}, {"frequency_cm-1": 399, "symmetry": "A2u (∥ c)", "relative_intensity": 0, "raman_active": false, "kinetic_energy": "O 98%"}, {"frequency_cm-1": 493, "symmetry": "Eu (⊥ c)", "relative_intensity": 36, "raman_active": false, "kinetic_energy": "O 100%", "motion": "stretches Ta–O"}, {"frequency_cm-1": 545, "symmetry": "A2u (∥ c)", "relative_intensity": 63, "raman_active": false, "kinetic_energy": "O 97%", "motion": "stretches Ta–O"}, {"frequency_cm-1": 645, "symmetry": "Eu (⊥ c)", "relative_intensity": 100, "raman_active": false, "kinetic_energy": "O 96%", "motion": "stretches Ta–O"}, {"frequency_cm-1": 652, "symmetry": "Eg", "relative_intensity": null, "raman_active": true, "kinetic_energy": "O 96%", "motion": "stretches Ta–O"}, {"frequency_cm-1": 827, "symmetry": "A2u (∥ c)", "relative_intensity": 9, "raman_active": false, "kinetic_energy": "O 99%", "motion": "stretches Ta–O"}, {"frequency_cm-1": 838, "symmetry": "A1g", "relative_intensity": null, "raman_active": true, "kinetic_energy": "O 97%", "motion": "stretches Ta–O"}]}}, "ground_state": {"method": "r²SCAN", "program": "dft", "energy_above_hull_meV_per_atom": 0, "magnetic_order": "none"}, "notes_on_the_results": {"notes": ["The second strongest line, at 146 cm⁻¹, is 87% as strong as the strongest, so a small error could make them change places. No line or strength counts as a value, since the structure is unstable.", "The Born charges, as means over directions and each element's atoms, are 2.72 for Ba, 3.07 for Sr, 6.31 for Ta and −2.65 for O.", "An imaginary frequency means that in r²SCAN the crystal would distort along that vibration. Moving the atoms along the vibration at 89i cm⁻¹ would lower the space group to P321."]}, "run_times": {"this_property": ["r²SCAN DFPT Γ-point phonons, permittivity and Born charges with their ground state (15 atoms, 48 k-points, 48-point k-mesh for the density and further k-points of its own for the field's response): 25 s on 16 vCPUs (AMD EPYC)."]}}